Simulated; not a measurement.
{"formula": "Sr3Pd2Ga", "space_group": "Pnma", "property": "plasma frequency and Fermi velocity", "method": {"name": "r²SCAN", "program": "The DFT code and BoltzTraP2 26.3.1", "known_error": "In our tests on 28 metals, its plasma frequencies missed the measured ones by 13% in the median and were mostly too high, most of all in the magnets Fe and FeSn, at 1.7 and 2.6 times the measured."}, "notes": ["BoltzTraP2 interpolated the bands from 2584 irreducible k-points. The sums over the Fermi surface are at 300 K, without spin–orbit coupling. The plasma frequency is Drude's, unscreened. All electrons are taken to have one mean free path λ, which isn't calculated. Correlations that make electrons heavier are left out."], "structure": {"cell": {"a": 12.344, "b": 4.396, "c": 13.027}, "sites": [["Sr", "4c", 0.0657, 0.25, 0.1161], ["Sr", "4c", 0.1926, 0.25, 0.8038], ["Sr", "4c", 0.3771, 0.25, 0.0517], ["Pd", "4c", 0.2973, 0.25, 0.4723], ["Pd", "4c", 0.4599, 0.25, 0.8167], ["Ga", "4c", 0.1263, 0.25, 0.3587]], "relaxed_in": "r²SCAN", "starting_structure": "a calculated one from the Alexandria database"}, "values": {"plasma_frequency_eV": 2.23, "rms_fermi_velocity_1e5_m_per_s": 2.87, "resistivity_times_mean_free_path_1e-16_ohm_m2": 32.4, "lowest_plasma_frequency_eV": 1.66, "highest_plasma_frequency_eV": 3.0, "resistivity_times_mean_free_path_along_best_axis_1e-16_ohm_m2": 21.9, "resistivity_times_mean_free_path_along_worst_axis_1e-16_ohm_m2": 43.3}, "ground_state": {"method": "r²SCAN", "program": "dft", "energy_above_hull_meV_per_atom": 32, "magnetic_order": "none"}, "notes_on_the_results": {"notes": ["The plasma frequency is 3.00 eV along b, 1.80 along a and 1.66 along c, with a root mean square of 2.23. On their own k-mesh, these sums have 0.68 states per eV and atom at the Fermi level.", "The resistivity times λ is 21.9 × 10⁻¹⁶ Ω m² along b, 41.7 along a and 43.3 along c, with a harmonic mean of 32.4."]}, "run_times": {"this_property": ["r²SCAN single point with band energies, 15 runs (24 atoms, 84 k-points): from 16 s (bands at 28 k-points) to 4.0 min (bands at 646 k-points) on 16 vCPUs, summing to 30 min.", "BoltzTraP2, band interpolation and Boltzmann transport, 6 runs (24 atoms, 12 bands): from 2 s (28 irreducible k-points) to 38 s (2,584 irreducible k-points) on 4 vCPUs (Intel Xeon), summing to 60 s.", "Together these used 8.1 vCPU-hours."]}}